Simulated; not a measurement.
{"reaction": "MoF6 + SiH4 → MoHF5 + SiH3F", "what": "Exchange of F in molybdenum hexafluoride with SiH4, giving the hydride and SiH3–F, in the gas", "about": "Each species is calculated as one uncharged molecule in vacuum, in its lowest form found, whatever its form in a real solid, liquid or vapour. Molecules are chosen to fill series, and some have never been made.", "series": ["Exchange of F in MF6 with SiH4, giving the hydride and SiH3–F, in the gas", "Exchange of X in MoX6 with SiH4, giving the hydride and SiH3–X, in the gas", "Exchange of F in MoF6 with a co-reactant, in the gas"], "method": {"program": "The DFT code, in Gaussian basis sets, with all electrons and scalar relativity (X2C).", "structures": "Shapes, conformers and spins were searched with the learned potential OrbMol-v2. The lowest few of each spin were then relaxed in PBE0-D3(BJ), which also gave the harmonic vibrations. That used x2c-TZVPPall on C and H, and the energies' basis on other atoms.", "energies": "Single points on those structures, each with a search for lower electronic states, in x2c-TZVPPall (quadruple zeta from K on) with added diffuse functions, and with no counterpoise correction. Open shells are unrestricted, and so is a singlet where that lowers it. Each species has the spin that is lowest in ωB97M-V, which is the main method. ωB97M(2) is a double hybrid.", "CCSD(T)": "On restricted Hartree–Fock orbitals, in x2c-TZVPPall, plus MP2's change on going to x2c-QZVPPall with added diffuse functions. Hf to Hg instead have cc-pwCVTZ-PP and cc-pwCVQZ-PP, with core potentials. The valence is correlated, with any shells just under it, and the rest is frozen. It isn't extrapolated to a complete basis.", "thermal_terms": "An ideal gas at 1 bar, of rigid rotors with PBE0-D3(BJ)'s unscaled harmonic vibrations. The entropy of modes under about 100 cm⁻¹ is damped by Grimme's formula. Only one conformer counts, so entropies and free energies of floppy molecules are rough. All the methods share these terms, and the spin–orbit shift.", "charges_and_bond_orders": "Intrinsic charges and spin populations come from the DFT code's own form of intrinsic atomic orbitals, and bond orders are Wiberg–Mayer indices in similar orbitals.", "spin_orbit_coupling": "Its shift is that of self-consistent two-component PBE0, in a triple-zeta basis with spin–orbit core potentials on heavy atoms. A light degenerate radical has its first-order lowering instead, and a free F, Cl or Br atom has its hydride's shift plus that lowering (an atom's from the DFT code's built-in PBE atom)."}, "check_against_measurements": "This reaction counts as unchecked, as the check had too few cases like it. On 30 measured exchange enthalpies (nearly all the mean, per ligand, of replacing all of a centre's halides, methyls or hydrides with HF or water), ωB97M-V is off by a mean of 5 kJ/mol (11%), and passes the marks that were set beforehand.", "check_of_the_search": "Of 139 random reactions that were searched again, with 2.5 times the effort and other random starts, 0 of 263 species and 2 of 32 saddles came out over 4 kJ/mol lower. The largest fall in a barrier was 41 kJ/mol (13%). The reaction enthalpies moved by a mean of 0.1 kJ/mol (0.04%). That leaves out 1 whose repeat hadn't ended.", "products_less_reactants": {"enthalpy_at_298_K_kJ_per_mol": {"ωB97M-V": -5.5, "PBE0-D3(BJ)": 2.8, "r²SCAN-D4": 20.9, "ωB97M(2)": 9.1, "CCSD(T)": -13.1}, "agreement": "The 5 values disagree on its sign. They span 34 kJ/mol, or 622% of ωB97M-V's.", "its_parts_kJ_per_mol": {"ωB97M-V electronic energy": -9.0, "spin–orbit shift": -0.2, "PBE0-D3(BJ) zero-point energy": 6.5, "heating to 298 K": -2.8}, "PBE0-D3(BJ)_entropy_at_298_K_J_per_mol_K": 36, "ωB97M-V_Gibbs_energy_at_1_bar_kJ_per_mol": {"298 K": -16, "500 K": -23, "700 K": -30}, "D3(BJ)_dispersion's_part_of_PBE0's_value_kJ_per_mol": 0.4}, "barrier": {"path": "One step, in the reactant's spin, in which one molecule of silane passes a hydrogen to the centre and takes the ligand, through a four-membered ring. No other mechanism was searched, and one may be faster.", "search": "It's the lowest found in 16 tries with the learned potential OrbMol-v2, refined in PBE0-D3(BJ). It was followed downhill to both sides in PBE0-D3(BJ) too.", "check_against_measurements": "This kind of step is unchecked, as the check had no such case. A check on 9 measured activation energies (of β-hydride elimination from alkyls of B, Al and Ga, and of the decay of SiH4, Si2H6 and GeH4) missed its marks, as only 5 gave a saddle in PBE0. With ωB97M-V added for such saddles, 9 of the same cases give one, and ωB97M-V is off by a mean of 10 kJ/mol (6.3%), and most on Si2H6, whose saddle lies under its products. Its changes between like molecules are 83% off, and too few are clear for a verdict.", "from_the_separate_reactants_to_the_saddle_without_tunnelling": {"enthalpy_at_298_K_kJ_per_mol": {"ωB97M-V": 92.3, "PBE0-D3(BJ)": 89.3, "r²SCAN-D4": 87.4, "ωB97M(2)": 99.9, "CCSD(T)": 93.3}, "agreement": "The 5 values agree on its sign. They span 13 kJ/mol, or 14% of ωB97M-V's.", "its_parts_kJ_per_mol": {"ωB97M-V electronic energy": 87.0, "spin–orbit shift": -0.1, "PBE0-D3(BJ) zero-point energy": 10.4, "heating to 298 K": -5.0}, "PBE0-D3(BJ)_entropy_at_298_K_J_per_mol_K": -134, "ωB97M-V_Gibbs_energy_at_1_bar_kJ_per_mol": {"298 K": 132, "500 K": 160, "700 K": 188}, "D3(BJ)_dispersion's_part_of_PBE0's_value_kJ_per_mol": -9.9}, "saddle_in_PBE0-D3(BJ)": {"imaginary_wavenumber_cm⁻¹": 242, "breaking": [{"bond": "Si–H", "length_Å": 1.613, "order": 0.49}, {"bond": "Mo–F", "length_Å": 2.02, "order": 0.45}], "forming": [{"bond": "Mo–H", "length_Å": 1.85, "order": 0.37}, {"bond": "F–Si", "length_Å": 1.993, "order": 0.22}], "moving_hydrogen's_intrinsic_charge_e": -0.14, "centre's_intrinsic_charge_e": 2.23, "atoms_Å": "Mo 0.000 0.000 0.000; F -1.204 -1.305 0.427; F 0.451 -1.055 -1.413; F 1.967 0.422 -0.186; F -0.026 1.575 0.926; F 0.772 -0.677 1.507; F -1.557 0.684 -0.710; Si 1.827 1.777 -1.641; H 0.340 1.225 -1.344; H 2.433 2.701 -0.668; H 1.110 2.648 -2.633; H 2.678 0.870 -2.429"}}, "rates": {"method": "Transition-state theory for this one path, with no tunnelling or recrossing, for a free precursor molecule in 100 Pa of the co-reactant. It's capped where the step or its reverse would outrun the collisions of hard spheres 5 Å across. It's the forward rate alone, in the high-pressure limit, so a small molecule at a reactor's pressure can be far slower, and a surface far faster. The rates aren't checked against measurements, and an error of 10 kJ/mol changes one 8-fold at 300 °C. The methods share their entropies, whose error can be tenfold too, and isn't in the spread.", "200 °C": {"log10_of_the_rate_per_s": {"ωB97M-V": -7.3, "PBE0-D3(BJ)": -7.0, "r²SCAN-D4": -6.8, "ωB97M(2)": -8.1, "CCSD(T)": -7.4}, "spread_across_methods_in_powers_of_ten": 1.4, "in_ωB97M-V": {"set_by": "the saddle", "ΔH_kJ_per_mol": 92, "log10_of_the_prefactor_of_exp(−ΔH/RT)_per_s": 2.9}}, "300 °C": {"log10_of_the_rate_per_s": {"ωB97M-V": -5.5, "PBE0-D3(BJ)": -5.2, "r²SCAN-D4": -5.0, "ωB97M(2)": -6.2, "CCSD(T)": -5.6}, "spread_across_methods_in_powers_of_ten": 1.1, "in_ωB97M-V": {"set_by": "the saddle", "ΔH_kJ_per_mol": 93, "log10_of_the_prefactor_of_exp(−ΔH/RT)_per_s": 3.0}}, "400 °C": {"log10_of_the_rate_per_s": {"ωB97M-V": -4.2, "PBE0-D3(BJ)": -3.9, "r²SCAN-D4": -3.8, "ωB97M(2)": -4.8, "CCSD(T)": -4.2}, "spread_across_methods_in_powers_of_ten": 1.0, "in_ωB97M-V": {"set_by": "the saddle", "ΔH_kJ_per_mol": 93, "log10_of_the_prefactor_of_exp(−ΔH/RT)_per_s": 3.1}}}, "species": [{"species": "MoF6", "name": "molybdenum hexafluoride", "formula": "F6Mo", "spin": "singlet", "starts_relaxed": {"by the learned potential": 16, "by DFT, until clearly higher": 3}, "in_PBE0-D3(BJ)": {"bonds_to_the_centre": [{"ligand": "F", "count": 6, "distances_Å": {"Mo–F": 1.817}, "bond_order": 0.83, "relaxed_force_constant_N_per_m": 484, "ligand's_intrinsic_charge_e": -0.39}], "angles_degrees": {"F–Mo–F": [90, 180]}, "centre's_charge_e": {"intrinsic": 2.35, "Bader": 3.31}, "dipole_moment_D": 0.0, "highest_filled_level_eV": -12.72, "orbital_gap_eV": 7.16, "zero_point_energy_kJ_per_mol": 38.1, "entropy_at_298_K_J_per_mol_K": 349, "strongest_harmonic_infrared_bands_[cm⁻¹,km/mol]": [[258, 94], [747, 1044]], "atoms_Å": "Mo 0.000 0.000 0.000; F -1.235 -1.276 -0.384; F 1.203 -0.845 -1.068; F 1.235 1.276 0.383; F -1.204 0.845 1.067; F 0.571 -0.980 1.419; F -0.572 0.979 -1.420"}}, {"species": "SiH4", "name": "silane", "formula": "H4Si", "smiles": "[SiH4]", "spin": "singlet"}, {"species": "MoHF5", "name": "pentafluorohydridomolybdenum", "formula": "HF5Mo", "spin": "singlet", "starts_relaxed": {"by the learned potential": 16, "by DFT, until clearly higher": 3}, "in_PBE0-D3(BJ)": {"bonds_to_the_centre": [{"ligand": "H", "count": 1, "distances_Å": {"Mo–H": 1.656}, "bond_order": 0.81, "relaxed_force_constant_N_per_m": 235, "ligand's_intrinsic_charge_e": -0.04}, {"ligand": "F", "count": 5, "distances_Å": {"Mo–F": 1.828}, "bond_order": 0.8, "relaxed_force_constant_N_per_m": 435, "ligand's_intrinsic_charge_e": -0.42}], "angles_degrees": {"F–Mo–F": [81, 82, 86, 93, 129, 143], "F–Mo–H": [73, 78, 130]}, "centre's_charge_e": {"intrinsic": 2.1, "Bader": 2.94}, "dipole_moment_D": 0.8, "highest_filled_level_eV": -10.34, "orbital_gap_eV": 5.38, "zero_point_energy_kJ_per_mol": 54.5, "entropy_at_298_K_J_per_mol_K": 351, "strongest_harmonic_infrared_bands_[cm⁻¹,km/mol]": [[649, 77], [722, 394], [737, 176], [858, 25], [2034, 35]], "atoms_Å": "Mo 0.000 0.000 0.000; H -1.237 0.811 0.744; F 0.506 0.003 -1.756; F 0.603 -1.705 0.268; F 0.644 0.188 1.704; F -1.557 -0.760 -0.569; F 0.552 1.741 -0.136"}}, {"species": "SiH3F", "name": "fluorosilane", "formula": "H3FSi", "spin": "singlet", "starts_relaxed": {"by the learned potential": 16, "by DFT, until clearly higher": 3}, "in_PBE0-D3(BJ)": {"bonds_to_the_centre": [{"ligand": "H", "count": 3, "distances_Å": {"Si–H": 1.481}, "bond_order": 0.93, "relaxed_force_constant_N_per_m": 290, "ligand's_intrinsic_charge_e": -0.15}, {"ligand": "F", "count": 1, "distances_Å": {"Si–F": 1.601}, "bond_order": 0.66, "relaxed_force_constant_N_per_m": 518, "ligand's_intrinsic_charge_e": -0.57}], "angles_degrees": {"F–Si–H": [108], "H–Si–H": [111]}, "centre's_charge_e": {"intrinsic": 1.01, "Bader": 2.88}, "dipole_moment_D": 1.3, "highest_filled_level_eV": -9.79, "orbital_gap_eV": 9.32, "zero_point_energy_kJ_per_mol": 71.4, "entropy_at_298_K_J_per_mol_K": 239, "strongest_harmonic_infrared_bands_[cm⁻¹,km/mol]": [[717, 103], [871, 65], [954, 155], [979, 183], [2250, 287]], "atoms_Å": "Si 0.000 0.000 0.000; H 0.004 1.118 -0.970; H -0.949 0.270 1.104; H 1.362 -0.237 0.529; F -0.480 -1.324 -0.762"}}], "run_times": ["search over shapes, conformers and spins, with the learned potential OrbMol-v2, 4 runs (5 to 7 atoms): 10 to 55 s each on 4 vCPUs (AMD EPYC, Intel Xeon).", "PBE0-D3(BJ) relaxations and vibrations, in the DFT code, 4 runs (5 to 7 atoms): 10 to 223 s each on 4 vCPUs (AMD EPYC).", "single points in four functionals, with PBE0's charges and bond orders, in the DFT code, 4 runs (5 to 7 atoms): 12 to 61 s each on 4 vCPUs (AMD EPYC).", "PBE0 single points without and with spin–orbit coupling, in the DFT code, 5 runs (5 to 12 atoms): 2 to 10 s each on 4 vCPUs (AMD EPYC).", "CCSD(T) in a triple-zeta basis, and MP2 in a quadruple-zeta one, in the DFT code, 2 runs (7 to 12 atoms): 42 to 202 s each on 16 vCPUs (AMD EPYC).", "CCSD(T) in a triple-zeta basis, and MP2 in a quadruple-zeta one, in the DFT code, 2 runs (5 atoms): 4 to 5 s each on 4 vCPUs (AMD EPYC).", "CCSD(T) in a triple-zeta basis, and MP2 in a quadruple-zeta one, in the DFT code (7 atoms): 53 s on 8 vCPUs (AMD EPYC).", "search for the saddle point, with the learned potential OrbMol-v2 (12 atoms): 146 s on 4 vCPUs (AMD EPYC).", "PBE0-D3(BJ) saddle search and vibrations, in the DFT code (12 atoms): 398 s on 8 vCPUs (AMD EPYC).", "single points in four functionals, with PBE0's charges and bond orders, in the DFT code (12 atoms): 56 s on 8 vCPUs (AMD EPYC)."]}